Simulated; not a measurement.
{"formula": "As2SeS2", "space_group": "R-3m", "property": "Seebeck coefficient against doping and temperature", "of": {"carriers": "electrons"}, "method": {"name": "Boltzmann equation at a constant relaxation time, on HSE06's bands with spin–orbit coupling, as our own script fitted them to its levels and r²SCAN's", "program": "The DFT code and BoltzTraP2 26.3.1", "known_error": "In our tests on 16 doped crystals with gaps under 1 eV in r²SCAN, it missed 66 measured coefficients by 20 μV/K in the median, and nine in ten by under 70. Our checks add no k-points between the lines that a note describes, so a value can occasionally be off by several times what they show, above all where many bands cross near an edge, as in a supercell."}, "notes": ["Each mass is that of one parabolic band with as many electrons and the same conductivity or Seebeck coefficient. Those are of the electrons alone, and count the undoped crystal's own among them.", "While one sign of carrier conducts, the coefficient depends on how the relaxation time changes with energy, and not on its length. The second set of values has scattering in proportion to the density of states, which in doped crystals missed measurements by more, nearly always falling short, and sometimes had the wrong sign.", "Doping only moves the Fermi level in the static crystal's bands, which is crude at 10²¹ per cm³. Phonon drag and polarons are left out, and whether the crystal can be so doped or so heated isn't calculated."], "caution": "Some of these results are doubtful; see the notes after them.", "structure": {"cell": {"a": 3.665, "c": 27.463}, "sites": [["As", "6c", 0, 0, 0.3988], ["Se", "3a", 0, 0, 0], ["S", "6c", 0, 0, 0.2194]], "relaxed_in": "r²SCAN+rVV10", "starting_structure": "a calculated one from the Alexandria database"}, "values": {"net_doping_per_cm3": [1e+18, 1e+19, 1e+20, 1e+21], "seebeck_coefficient_microvolt_per_K": {"300 K": [-414, -226, -95, -64], "600 K": [-543, -348, -181, -115], "900 K": [-620, -445, -266, -152]}, "seebeck_coefficient_with_scattering_by_density_of_states_microvolt_per_K": {"300 K": [-344, -157, -12, -10], "600 K": [-446, -250, -79, -31], "900 K": [-514, -322, -140, -51]}, "seebeck_coefficient_by_axis_microvolt_per_K": {"a": {"300 K": [-414, -225, -93, -61], "600 K": [-539, -344, -176, -111], "900 K": [-618, -439, -259, -148]}, "c": {"300 K": [-472, -312, -192, -92], "600 K": [-676, -480, -288, -148], "900 K": [-648, -555, -359, -179]}}, "conductivity_over_relaxation_time_1e18_per_ohm_m_s": {"300 K": [0.11, 1.0, 7.8, 41], "600 K": [0.077, 0.75, 6.3, 45], "900 K": [0.062, 0.6, 5.5, 46]}, "conductivity_over_relaxation_time_by_axis_1e18_per_ohm_m_s": {"a": {"300 K": [0.16, 1.5, 11, 56], "600 K": [0.11, 1.1, 9.1, 60], "900 K": [0.088, 0.85, 7.8, 62]}, "c": {"300 K": [0.0039, 0.038, 0.67, 12], "600 K": [0.0069, 0.07, 0.84, 14], "900 K": [0.011, 0.099, 1.1, 14]}}, "undoped_seebeck_coefficient_microvolt_per_K": {"600 K": -280, "900 K": -172}, "undoped_seebeck_coefficient_with_scattering_by_density_of_states_microvolt_per_K": {"600 K": -868, "900 K": -554}, "undoped_seebeck_coefficient_by_axis_microvolt_per_K": {"a": {"600 K": -446, "900 K": -268}, "c": {"600 K": 863, "900 K": 438}}, "undoped_conductivity_over_relaxation_time_1e18_per_ohm_m_s": {"600 K": 0.00018, "900 K": 0.014}, "undoped_conductivity_over_relaxation_time_by_axis_1e18_per_ohm_m_s": {"a": {"600 K": 0.00024, "900 K": 0.018}, "c": {"600 K": 7e-05, "900 K": 0.0057}}, "undoped_carriers_of_each_sign_per_cm3": {"600 K": 1600000000000000.0, "900 K": 1.5e+17}, "fermi_level_above_the_conduction_band_bottom_eV": {"300 K": [-0.06, 0.01, 0.11, 0.32], "600 K": [-0.19, -0.07, 0.07, 0.3], "900 K": [-0.36, -0.18, 0.01, 0.28]}, "conductivity_mass_in_electron_masses": {"300 K": [0.26, 0.27, 0.36, 0.68], "600 K": [0.37, 0.38, 0.44, 0.63], "900 K": [0.47, 0.47, 0.51, 0.61]}, "seebeck_mass_in_electron_masses": {"300 K": [0.54, 0.56, 0.73, 2.2], "600 K": [0.73, 0.75, 0.88, 2.1], "900 K": [1.1, 1.1, 1.2, 2.1]}, "highest_power_factor_over_relaxation_time_1e10_W_per_m_K2_s": {"300 K": 17, "600 K": 59, "900 K": 110}, "doping_at_that_power_factor_per_cm3": {"300 K": 1e+21, "600 K": 1e+21, "900 K": 1e+21}, "seebeck_coefficient_at_that_power_factor_microvolt_per_K": {"300 K": -64, "600 K": -115, "900 K": -152}, "with_a_coefficient_of_at_least_100_microvolt_per_K": {"highest_power_factor_over_relaxation_time_1e10_W_per_m_K2_s": {"300 K": 7.1}, "doping_at_that_power_factor_per_cm3": {"300 K": 9e+19}, "seebeck_coefficient_at_that_power_factor_microvolt_per_K": {"300 K": -101}}, "gap_of_these_bands_eV": 1.16}, "ground_state": {"method": "r²SCAN+rVV10", "program": "dft", "energy_above_hull_meV_per_atom": 119, "magnetic_order": "none"}, "notes_on_the_results": {"notes": ["The bands are r²SCAN's, corrected by a fit to HSE06's own levels at 56 k-points. Near the edges the fit misses a point that is left out of it by about 3 meV, on average.", "The bands have a gap of 1.16 eV, against a gap of 0.84 eV in r²SCAN with spin–orbit coupling.", "Within 0.3 eV of their bottom, the conduction bands have minima at Γ (one valley), at a point near k = (0, 0.09, 1.21) (6 valleys, 0.10 eV higher) and at the zone-boundary point k = (0.5, 0, 0.5) (3 valleys, 0.26 eV higher). Here k is in the reciprocal axes of the conventional cell. Valleys with a barrier of under 15 meV between them count as one. Where two bands cross, the interpolation can make the crossing look like a valley.", "The sums count the calculated bands' states within 1.2 eV of the band edges, with BoltzTraP2's limit on the Fermi function's argument (fd._FD_XMAX) set to 60. For the second set, our script finds the mean squared velocity at each energy in bins of 0.005 meV, on up to eight randomly shifted k-meshes.", "BoltzTraP2 interpolated the bands from 1,036 k-points that symmetry leaves distinct, and misses further points near the edges by about 1 meV. The crystal's lattice planes lie up to 9.2 Å apart, so each k-point near a band edge was put on a line of 12 across the zone, at right angles to those planes. As a check, the sums were repeated with lines of half as many, and with a Fourier series that is smoother from one line to the next, each time with other random shifts. That changes the given tables of Seebeck coefficients and conductivities by 5% or less, with a coefficient's size taken as at least 86 μV/K and at most 500.", "The undoped crystal's own electrons and holes change the coefficient by 10 μV/K or more up to 10¹⁸ per cm³ at 900 K, and the second set's often at heavier doping and lower temperature too. Those values hang on the gap, and on giving electrons and holes the same relaxation time.", "The undoped values hang on the gap, and the coefficient above all on the assumption that electrons and holes have the same relaxation time. At 600 K they hold only for a perfect crystal, since a real one's defects can outnumber so few carriers. At 300 K so few carriers cross the gap that they aren't given.", "The values without an axis are for grains of all orientations side by side. It can conduct under 5% as well along c as it does at best, so the coefficient there is of little use, and a few carriers of the other sign can set it.", "The highest power factor is sought among the dopings of 10¹⁷ to 10²¹ per cm³ that give the coefficient the carriers' own sign, and leave the Fermi level within 0.5 eV of the gap. At 300, 600 and 900 K it is still rising at one of those limits. At 300 K its coefficient is under 100 μV/K in size, so the carriers' own conduction of heat would leave a poor thermoelectric.", "The remaining notes are on the crystal's structure and ground state.", "The crystal lies 119 meV per atom above another structure of this formula, one from our own calculations in space group P2_1/c.", "At its size, the gap in r²SCAN+rVV10 is typically 20 to 40% too narrow, by our tests, and can be under half the real one."]}, "run_times": {"this_property": ["r²SCAN single point, 2 runs (5 atoms): 5 s (100 k-points) and 8 s (432 k-points) on 4 vCPUs (AMD EPYC).", "r²SCAN single point with band energies, 4 runs (5 atoms, 338 k-points): from 6 s (bands at 24 k-points) to 12 s (bands at 127 k-points) on 4 vCPUs (AMD EPYC), summing to 34 s.", "r²SCAN+SOC single point with band energies, 4 runs (5 atoms, 242 k-points): from 6 s (bands at 49 k-points) to 22 s (bands at 130 k-points) on 16 vCPUs, summing to 59 s.", "r²SCAN+SOC single point with band energies, 2 runs (5 atoms, 242 k-points): 18 s (bands at 7 k-points) and 25 s (bands at 10 k-points) on 4 vCPUs (Intel Xeon).", "Gaussian-process model of a hybrid's correction to the bands, 3 runs: 1 to 2 s each on 4 vCPUs (AMD EPYC), summing to 4 s.", "HSE06+SOC single point with band energies, 2 runs (5 atoms, 64 k-points, light settings): 1.7 min (bands at 20 k-points) and 1.9 min (bands at 26 k-points) on 16 vCPUs (Intel Xeon).", "r²SCAN+SOC single point with band energies, 3 runs (5 atoms, 242 k-points): from 22 s (bands at 195 k-points) to 33 s (bands at 196 k-points) on 16 vCPUs (Intel Xeon), summing to 83 s.", "BoltzTraP2, band interpolation and Boltzmann transport, 3 runs (5 atoms, 6 bands): from 13 s (865 irreducible k-points) to 17 s (1,036 irreducible k-points) on 4 vCPUs (AMD EPYC), summing to 44 s.", "BoltzTraP2, band interpolation and search for valleys (5 atoms, 6 bands, 455 irreducible k-points): 6 s on 4 vCPUs (AMD EPYC).", "Together these used 1.7 vCPU-hours."]}}